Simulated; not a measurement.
{"material": "amorphous SiO₂/largely crystalline HfO₂ with an oxide layer of 50% Mg and 50% Tm, at 3.6×10¹⁴ cations/cm²", "family": "thinner and thicker dipole layers between amorphous silica and largely crystalline hafnia", "design": {"dopant": "Mg", "codopant": "Tm", "share": 50, "cations": 4}, "added_cations_1e14_per_cm2": {"Mg": 1.81, "Tm": 1.81}, "method": "Learned potentials made this structure. NEP89 quenched the two films, and PET-MAD relaxed them, and then, with every mass set to 25 u, melted the middle of the stack at 5000 K, held it at 3200 K for 4.5 ps, cooled it to 1400 K in 9 ps and then to 100 K, and relaxed it. r²SCAN in our DFT code at 500 eV (PAW, Γ point, dipole correction) then relaxed it for up to 12 steps, towards 0.12 eV/Å. Atoms tagged 0 stayed where the potentials put them, and those tagged 2 moved as one body. The undoped stacks' and crystalline oxides' values were calculated beforehand in our DFT code, with the same PAW files. A threshold shift is the vacuum step of a blank, which is the same stack with a layer of HfO₂, less this stack's. The learned potential is poor for open 4f shells, so it melted Lu in place of Tm, and only the DFT relaxation tells the two apart. There Tm is trivalent, with its 4f electrons held in the core, so their levels are left out of the gap. The blank's layer has as many cations as this one. What HSE06 adds to the blank is taken from a blank with eight. No cell was tested for whether bonds still join the silica to the hafnia.", "check_against_measurements": "At this dose the method failed its check. With La, Al and Y, mean shifts from the blank were 0.165 V off, where predicting no shift gives 0.166, though the three came out in the measured order. From the stack with no layer, which wasn't the check's zero, they were 0.05 V off. The measured values were interpolated or scaled from other doses, and the other elements and quantities are unchecked at this one. Measured with Mg alone, in other stacks: −0.2 V (Ritzenthaler et al., ICICDT 2015) and −0.5 V (Sato et al., VLSI Symposium 2008), both at unknown doses. No measured shift was compared for Tm.", "limits": "There is no silicon channel, gate metal or fixed charge, and the layer was put at the interface by hand. The potentials have no explicit long-range electrostatics. PET-MAD's energies favour large dipoles more than r²SCAN's do, so it probably exaggerates differences between layers. The slab's free faces can set its gap. The melt's height is fixed by an assumed volume for each oxide, which the added thickness mostly repeats.", "note": "This is one small glass. Its step scatters from glass to glass by 0.6 to 1.2 V, depending on the layer, so only the mean of many is a prediction. A state's shares are as our DFT code divides it among the atoms, and another division would give other shares.", "caution": "Some of these results are doubtful; see the notes after them.", "zero_of_the_shifts": "The blank only adds HfO₂ to HfO₂, which should shift nothing, yet its vacuum step lies 0.21 ± 0.05 V from that of the stack with no layer, for an unknown cause. So the zero of these shifts is unsure by about that much, and those from the blank were mostly more negative than the measured ones.", "threshold_shift_of_all_cells_V": {"mean": -0.26, "standard_error": 0.084, "cells": 127, "mean_from_the_stack_with_no_layer": -0.047}, "r2SCAN": {"vacuum_step_hafnia_less_silica_eV": -1.777, "slab_gap_eV": 3.545, "highest_filled_state_shares": {"O": 0.94, "Si": 0.05, "Hf": 0.0, "Tm": 0.0, "Mg": 0.01}, "lowest_empty_state_shares": {"O": 0.43, "Si": 0.0, "Hf": 0.56, "Tm": 0.0, "Mg": 0.0}, "threshold_shift_V": -0.061, "largest_force_left_eV_per_angstrom": 0.067, "dopants": {"Mg": {"effective_coordination_number": 4.08, "oxygen_bond_angstrom": 1.998, "share_of_its_oxygens_on_Si": 0.67, "share_of_its_oxygens_on_Hf": 0.67}, "Tm": {"effective_coordination_number": 5.69, "oxygen_bond_angstrom": 2.266, "share_of_its_oxygens_on_Si": 0.36, "share_of_its_oxygens_on_Hf": 0.73}}, "Si_O_Si_bridges": 43, "oxygens_on_one_Si": 10, "O_O_bonds": 0}, "structure_from_the_learned_potentials": {"cell_angstrom": [10.5, 10.5, 27.0], "elements": "O Si Si O O Si Si O O Si O O O O O O Si Si O O O O O Si O O O O O Si O O Si Si Si O O O O O Si O Si O O Si O Si O O O O O O Si Si Si O Si O Si O O O O O Si Si Si O O O O O O O Hf O O Hf Hf O Hf O Hf O O Hf O O O Hf O O Hf O Hf O O Hf O O O O Hf O O O Hf Hf O O O Hf O Hf O Hf O O O Hf O Hf O Hf O O O Hf O O Hf O O Hf O Hf O O O Hf O O O O Tm O Tm O Mg O Mg", "tags": "011101101001001000001100111100000101100011010011010001100011010011011000122121121211212112122221111211222212211222212111211221121211122122112122111111111", "positions_angstrom": [[3.617, 1.126, 7.176], [9.74, 3.887, 11.564], [6.684, 10.16, 12.594], [8.065, 0.968, 9.918], [2.63, 7.328, 5.349], [6.934, 7.441, 11.47], [1.352, 1.733, 10.643], [6.095, 4.151, 5.586], [7.069, 9.066, 11.471], [1.507, 3.139, 5.972], [9.418, 0.23, 5.803], [1.867, 8.048, 9.83], [2.141, 4.634, 5.733], [0.182, 6.115, 5.795], [6.152, 2.82, 9.949], [10.441, 2.784, 5.64], [6.279, 2.517, 5.777], [1.749, 6.162, 6.125], [7.219, 9.412, 6.655], [8.988, 1.961, 7.726], [2.135, 1.036, 11.886], [8.357, 3.09, 11.399], [2.459, 2.173, 5.075], [8.832, 9.543, 6.756], [2.156, 4.326, 16.559], [4.141, 9.164, 10.414], [7.851, 6.648, 10.434], [1.494, 6.261, 11.97], [9.32, 8.074, 6.36], [2.61, 7.685, 8.445], [4.846, 8.746, 6.116], [6.202, 2.205, 7.376], [6.778, 5.261, 6.577], [6.619, 6.263, 14.285], [9.443, 6.507, 6.731], [0.191, 1.064, 9.746], [6.673, 1.192, 12.039], [1.699, 2.822, 7.567], [9.465, 6.393, 8.363], [7.808, 2.2, 5.325], [8.901, 4.202, 14.587], [5.46, 7.017, 10.991], [3.26, 8.761, 5.893], [10.114, 7.634, 10.787], [5.09, 1.649, 5.06], [9.194, 1.832, 6.101], [2.652, 1.912, 9.702], [1.185, 7.67, 11.266], [9.324, 9.931, 8.254], [9.885, 4.995, 10.437], [3.969, 6.852, 8.759], [2.619, 8.9, 7.37], [6.53, 4.688, 8.077], [7.766, 10.027, 13.822], [7.285, 2.046, 10.804], [3.077, 2.262, 8.203], [6.088, 8.315, 7.022], [6.265, 6.781, 6.532], [9.373, 6.459, 9.964], [0.572, 2.937, 11.472], [3.602, 1.123, 5.545], [1.246, 7.734, 16.25], [8.343, 5.433, 6.232], [1.749, 6.509, 7.733], [6.525, 7.501, 15.413], [10.192, 4.551, 15.512], [5.746, 3.326, 8.454], [9.31, 0.888, 8.916], [4.848, 7.904, 9.754], [5.972, 8.356, 8.655], [3.092, 10.142, 5.042], [4.138, 3.494, 8.303], [4.331, 7.628, 17.209], [0.241, 7.797, 19.934], [0.29, 9.548, 21.889], [1.364, 1.369, 15.967], [1.655, 9.546, 20.414], [9.94, 7.738, 14.295], [2.042, 3.855, 13.71], [6.904, 2.539, 20.432], [6.252, 7.746, 17.554], [5.493, 0.794, 19.944], [3.777, 4.555, 14.565], [9.647, 10.15, 15.891], [9.496, 4.29, 21.524], [6.66, 5.949, 18.286], [8.348, 9.544, 21.954], [5.762, 4.164, 17.916], [6.521, 9.603, 18.276], [8.015, 4.289, 20.146], [3.858, 2.421, 14.881], [6.904, 6.04, 20.432], [3.091, 9.544, 21.948], [8.35, 6.044, 21.954], [1.655, 2.545, 20.411], [1.549, 8.797, 12.405], [10.42, 7.634, 17.848], [8.485, 8.066, 17.107], [6.325, 0.723, 15.901], [6.907, 9.541, 20.428], [9.567, 5.815, 17.91], [0.838, 9.548, 18.24], [5.534, 2.54, 21.905], [5.489, 4.289, 19.946], [1.654, 6.046, 20.414], [2.77, 7.796, 20.13], [4.647, 4.86, 16.406], [8.019, 7.791, 20.141], [9.494, 7.792, 21.524], [2.859, 2.45, 16.882], [1.551, 6.169, 18.312], [5.49, 7.785, 19.945], [8.349, 2.539, 21.958], [9.496, 0.793, 21.523], [5.535, 6.038, 21.905], [0.118, 4.232, 17.586], [0.239, 4.295, 19.933], [0.157, 0.86, 17.568], [5.176, 9.996, 13.214], [7.779, 5.339, 14.914], [0.291, 2.545, 21.89], [8.45, 8.584, 15.176], [6.876, 2.55, 18.228], [4.237, 4.293, 21.526], [5.534, 9.542, 21.895], [1.714, 1.81, 13.744], [1.487, 2.408, 18.318], [2.773, 0.794, 20.128], [3.912, 0.485, 16.814], [4.238, 7.792, 21.526], [8.259, 2.782, 14.598], [5.37, 5.401, 13.776], [5.685, 0.901, 17.798], [2.768, 4.298, 20.13], [0.29, 6.044, 21.891], [4.612, 0.545, 14.912], [0.244, 0.799, 19.932], [4.239, 0.792, 21.525], [0.065, 0.837, 13.679], [4.4, 2.648, 18.094], [8.021, 0.792, 20.138], [2.79, 6.504, 16.768], [3.092, 2.545, 21.941], [3.092, 6.047, 21.946], [7.258, 7.06, 13.024], [9.632, 4.563, 13.072], [0.849, 5.84, 13.875], [2.812, 6.268, 14.741], [0.923, 9.385, 14.482], [2.77, 0.021, 14.139], [3.267, 9.82, 12.018], [9.575, 2.527, 17.501], [8.835, 1.03, 14.602]]}, "structure_after_r2SCAN": {"cell_angstrom": [10.5, 10.5, 27.0], "elements": "O Si Si O O Si Si O O Si O O O O O O Si Si O O O O O Si O O O O O Si O O Si Si Si O O O O O Si O Si O O Si O Si O O O O O O Si Si Si O Si O Si O O O O O Si Si Si O O O O O O O Hf O O Hf Hf O Hf O Hf O O Hf O O O Hf O O Hf O Hf O O Hf O O O O Hf O O O Hf Hf O O O Hf O Hf O Hf O O O Hf O Hf O Hf O O O Hf O O Hf O O Hf O Hf O O O Hf O O O O Tm O Tm O Mg O Mg", "tags": "011101101001001000001100111100000101100011010011010001100011010011011000122121121211212112122221111211222212211222212111211221121211122122112122111111111", "positions_angstrom": [[3.617, 1.126, 7.176], [9.754, 3.754, 11.515], [6.748, 10.001, 12.479], [8.08, 0.938, 9.905], [2.63, 7.328, 5.349], [6.963, 7.321, 11.401], [1.376, 1.636, 10.602], [6.095, 4.151, 5.586], [7.162, 8.937, 11.337], [1.507, 3.139, 5.972], [9.418, 0.23, 5.803], [1.836, 7.986, 9.834], [2.141, 4.634, 5.733], [0.182, 6.115, 5.795], [6.146, 2.792, 9.951], [10.441, 2.784, 5.64], [6.279, 2.517, 5.777], [1.749, 6.162, 6.125], [7.219, 9.412, 6.655], [8.988, 1.961, 7.726], [2.13, 0.854, 11.806], [8.338, 3.004, 11.423], [2.459, 2.173, 5.075], [8.832, 9.543, 6.756], [2.214, 3.971, 16.454], [4.123, 9.116, 10.371], [7.835, 6.44, 10.404], [1.519, 6.072, 11.906], [9.32, 8.074, 6.36], [2.61, 7.685, 8.445], [4.846, 8.746, 6.116], [6.202, 2.205, 7.376], [6.778, 5.261, 6.577], [6.682, 6.042, 14.164], [9.443, 6.507, 6.731], [0.225, 1.012, 9.677], [6.647, 1.059, 11.984], [1.699, 2.822, 7.567], [9.465, 6.393, 8.363], [7.808, 2.2, 5.325], [8.978, 4.012, 14.491], [5.46, 6.968, 10.967], [3.26, 8.761, 5.893], [10.098, 7.452, 10.814], [5.09, 1.649, 5.06], [9.194, 1.832, 6.101], [2.684, 1.892, 9.703], [1.179, 7.494, 11.242], [9.324, 9.931, 8.254], [9.89, 4.825, 10.346], [3.969, 6.852, 8.759], [2.619, 8.9, 7.37], [6.53, 4.688, 8.077], [7.838, 9.841, 13.692], [7.265, 1.98, 10.792], [3.077, 2.262, 8.203], [6.088, 8.315, 7.022], [6.265, 6.781, 6.532], [9.367, 6.307, 9.947], [0.576, 2.796, 11.459], [3.602, 1.123, 5.545], [1.291, 7.287, 16.08], [8.343, 5.433, 6.232], [1.749, 6.509, 7.733], [6.528, 7.242, 15.317], [10.271, 4.303, 15.429], [5.746, 3.326, 8.454], [9.315, 0.881, 8.899], [4.861, 7.873, 9.737], [5.972, 8.356, 8.655], [3.092, 10.142, 5.042], [4.138, 3.494, 8.303], [4.41, 7.235, 17.131], [0.3, 7.398, 19.801], [0.348, 9.149, 21.756], [1.447, 0.986, 15.856], [1.714, 9.147, 20.281], [9.975, 7.555, 14.188], [2.121, 3.611, 13.611], [6.963, 2.141, 20.299], [6.337, 7.359, 17.449], [5.552, 0.396, 19.811], [3.916, 4.223, 14.396], [9.64, 9.903, 15.824], [9.555, 3.892, 21.391], [6.725, 5.551, 18.162], [8.407, 9.145, 21.821], [5.843, 3.766, 17.782], [6.588, 9.221, 18.151], [8.074, 3.89, 20.013], [3.932, 2.115, 14.756], [6.963, 5.642, 20.299], [3.15, 9.146, 21.815], [8.409, 5.645, 21.821], [1.714, 2.146, 20.278], [1.548, 8.588, 12.403], [10.466, 7.259, 17.697], [8.561, 7.722, 16.949], [6.401, 0.406, 15.78], [6.966, 9.143, 20.295], [9.625, 5.452, 17.836], [0.894, 9.162, 18.08], [5.593, 2.141, 21.772], [5.547, 3.89, 19.813], [1.713, 5.648, 20.281], [2.829, 7.398, 19.997], [4.716, 4.462, 16.273], [8.078, 7.393, 20.008], [9.553, 7.394, 21.391], [2.927, 2.111, 16.762], [1.62, 5.776, 18.191], [5.549, 7.386, 19.812], [8.408, 2.14, 21.824], [9.555, 0.394, 21.39], [5.594, 5.639, 21.772], [0.206, 3.896, 17.483], [0.298, 3.896, 19.8], [0.202, 0.502, 17.444], [5.26, 9.728, 13.1], [7.882, 5.177, 14.804], [0.35, 2.147, 21.757], [8.457, 8.345, 15.033], [6.944, 2.151, 18.101], [4.296, 3.895, 21.393], [5.592, 9.143, 21.762], [1.743, 1.58, 13.669], [1.568, 2.021, 18.196], [2.831, 0.395, 19.995], [3.983, 0.123, 16.667], [4.296, 7.394, 21.393], [8.309, 2.608, 14.492], [5.501, 5.115, 13.623], [5.738, 0.51, 17.67], [2.827, 3.899, 19.997], [0.349, 5.645, 21.758], [4.676, 0.246, 14.779], [0.302, 0.401, 19.799], [4.298, 0.394, 21.392], [0.085, 0.628, 13.646], [4.472, 2.267, 17.969], [8.08, 0.393, 20.004], [2.88, 6.124, 16.658], [3.151, 2.146, 21.808], [3.15, 5.648, 21.812], [7.297, 6.948, 12.962], [9.709, 4.438, 13.012], [0.968, 5.65, 13.86], [2.986, 5.934, 14.649], [0.952, 9.189, 14.44], [2.831, -0.23, 13.991], [3.244, 9.642, 11.979], [9.667, 2.191, 17.365], [8.844, 0.83, 14.572]]}, "notes_on_the_results": {"known_limit": "Where our DFT code holds a lanthanide's 4f shell in the core, it uses pslibrary's PAW files with an added f projector. That projector was set by agreement with VASP, so a repeat in VASP isn't wholly independent. "}, "run_times": ["melt and quench of 2 cells with the learned potential PET-MAD, 64 runs (153 atoms): 1,889 to 3,567 s each on 4 vCPUs (AMD EPYC, Intel Xeon).", "r²SCAN relaxation in our DFT code, 128 runs (153 atoms): 100 to 646 s each on 16 vCPUs (AMD EPYC, Intel Xeon).", "HSE06 single point in our DFT code, 4 runs (153 atoms): 414 to 759 s each on 16 vCPUs (AMD EPYC)."]}